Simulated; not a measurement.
{"formula": "Ba2Eu(AsO4)2", "space_group": "R-3m", "property": "electric field gradients and quadrupole couplings", "method": {"name": "r²SCAN", "program": "dft", "known_error": "In our tests on 74 crystals, none a known magnet or with a U, 83 quadrupole couplings lay typically 10% from the measured ones, but small ones can be far off, and in four salts with nearly degenerate d orbitals Fe's Mössbauer splittings were mostly 1.6 to 3 times too large."}, "notes": ["The gradients are for atoms at rest. Vzz is the tensor's principal value of largest size. A coupling is the size of eQVzz/h, for the isotope's tabulated quadrupole moment Q (Stone, IAEA, INDC(NDS)-0833, 2021). A site's number counts its element's sites in the structure's order.", "Spin–orbit coupling is left out, which can move the gradients at and beside Eu. In our tests it moved some heavy elements' by next to nothing, and Bi's in Bi₂Se₃ by over half.", "We haven't compared a gradient at Eu with measurement, so the known error doesn't cover it.", "The gradients are those of the magnetic state, whose order, uneven filling of the orbitals or slight distortion can give a site a gradient or an asymmetry that the structure's symmetry forbids. Where it makes a site's atoms differ, the largest is given. An NQR line leaves out the hyperfine field of that order, which would split it.", "The remaining notes are on the crystal's structure and ground state.", "r²SCAN can make the volume of a compound of divalent Eu 5% too small.", "r²SCAN puts europium's filled 4f states too high, so the real gap may be much wider than r²SCAN's.", "r²SCAN can choose the wrong magnetic order, or give one to a crystal that really has none."], "caution": "The crystal's structure or ground state is in some doubt; see the notes after the results.", "values": {"sites": {"Ba": {"Vzz_1e21_V_per_m2": -11.2, "asymmetry": 0.0, "isotope": "137Ba", "quadrupole_coupling_size_MHz": 63.8, "highest_NQR_line_MHz": 31.9}, "Eu": {"Vzz_1e21_V_per_m2": -21.1, "asymmetry": 0.0, "isotope": "151Eu", "quadrupole_coupling_size_MHz": 460, "highest_NQR_line_MHz": 138}, "As": {"Vzz_1e21_V_per_m2": -2.13, "asymmetry": 0.0, "Vzz_axis": "along c (towards a neighbouring O)", "isotope": "75As", "quadrupole_coupling_size_MHz": 16.0, "highest_NQR_line_MHz": 8.0}, "O1": {"Vzz_1e21_V_per_m2": 11.7, "asymmetry": 0.0, "isotope": "17O", "quadrupole_coupling_size_MHz": 7.27, "highest_NQR_line_MHz": 2.18}, "O2": {"Vzz_1e21_V_per_m2": 11.6, "asymmetry": 0.09, "isotope": "17O", "quadrupole_coupling_size_MHz": 7.2, "highest_NQR_line_MHz": 2.16}}}, "structure": {"cell": {"a": 5.724, "c": 21.011}, "sites": [["Ba", "6c", 0, 0, 0.2046], ["Eu", "3a", 0, 0, 0], ["As", "6c", 0, 0, 0.4036], ["O", "6c", 0, 0, 0.3239], ["O", "18h", 0.1617, 0.8383, 0.5696]], "relaxed_in": "r²SCAN", "starting_structure": "a calculated one from the Open Quantum Materials Database"}, "ground_state": {"method": "r²SCAN", "program": "dft", "energy_above_hull_meV_per_atom": 42, "magnetic_order": "ferromagnetic", "kind_of_order_is_decided_in_this_method": false}, "notes_on_the_results": {"notes": ["By Löwdin's projections, As's p orbital along the axis of Vzz holds 0.67 electrons, and the two across it 0.68 each on average. These counts move charge from anions to cations, so they compare only between sites with like neighbours, and to about 0.03 electron. In our tests an imbalance of under 0.2 electron followed the gradient poorly.", "The remaining notes are on the crystal's structure and ground state.", "The magnetic order is undecided, since the lowest states are too close to rank with confidence.", "The gap depends on the order: in r²SCAN and on the same k-points, another state, with opposed spins and no net moment, has a gap that is 0.06 eV wider."]}, "run_times": {"this_property": ["r²SCAN single point with electric field gradients (13 atoms, 196 k-points, spin-polarised): 86 s on 4 vCPUs (Intel Xeon).", "r²SCAN single point (13 atoms, 196 k-points, spin-polarised): 1.7 min on 4 vCPUs (Intel Xeon).", "Together these used 13 vCPU-minutes."]}}